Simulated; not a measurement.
{"formula": "SrAgIn5", "space_group": "P4/mmm", "property": "electric field gradients and quadrupole couplings", "method": {"name": "r²SCAN", "program": "dft", "known_error": "In our tests on 74 crystals, 83 quadrupole couplings of various elements lay typically 10% from the measured ones, and within 25% four times in five, though small ones can be far off."}, "notes": ["The gradients are for atoms at rest. Vzz is the tensor's principal value of largest size. A coupling is the size of eQVzz/h, for the isotope's tabulated quadrupole moment Q (Stone, IAEA, INDC(NDS)-0833, 2021). A site's number counts its element's sites in the structure's order.", "Spin–orbit coupling is left out, which can move the gradients at and beside In. In our tests it moved some heavy elements' by next to nothing, and Bi's in Bi₂Se₃ by over half."], "caution": "Some of these results are doubtful; see the notes after them.", "structure": {"cell": {"a": 4.906, "c": 7.637}, "sites": [["Sr", "1a", 0, 0, 0], ["Ag", "1b", 0, 0, 0.5], ["In", "1c", 0.5, 0.5, 0], ["In", "4i", 0, 0.5, 0.2977]], "relaxed_in": "r²SCAN", "starting_structure": "a calculated one from the Alexandria database"}, "values": {"sites": {"Sr": {"Vzz_1e21_V_per_m2": 0.61, "asymmetry": 0.0, "isotope": "87Sr", "quadrupole_coupling_size_MHz": 4.52, "highest_NQR_line_MHz": 0.753}, "Ag": {"Vzz_1e21_V_per_m2": null}, "In1": {"Vzz_1e21_V_per_m2": 6.27, "asymmetry": 0.0, "Vzz_axis": "along c", "isotope": "115In", "quadrupole_coupling_size_MHz": 117, "highest_NQR_line_MHz": 19.5}, "In2": {"Vzz_1e21_V_per_m2": 12.0, "asymmetry": 0.03, "Vzz_axis": "at right angles to c", "isotope": "115In", "quadrupole_coupling_size_MHz": 225, "highest_NQR_line_MHz": 37.4}}}, "ground_state": {"method": "r²SCAN", "program": "dft", "energy_above_hull_meV_per_atom": 60, "magnetic_order": "none"}, "notes_on_the_results": {"notes": ["In 10²¹ V/m², Vzz comes out as under 0.005 in size at Ag. That isn't given as a value, since it changes much with the k-points.", "At In1, a coarser mesh of k-points changes the gradient by 8%.", "By Löwdin's projections, In1's p orbital along the axis of Vzz holds 0.58 electrons, and the two across it 0.67 each on average; In2's p orbital along the axis of Vzz holds 0.51 electrons, and the two across it 0.71 each on average. These counts move charge from anions to cations, so they compare only between sites with like neighbours, and to about 0.03 electron. In our tests such counts followed large changes of a gradient, but not always those of about 10%.", "At Sr, a coarser mesh of k-points may change the gradient by up to a quarter, or by 0.04 × 10²¹ V/m² where it is small."]}, "run_times": {"this_property": ["r²SCAN single point with electric field gradients (7 atoms, 2,268 k-points): 13 s on 16 vCPUs (AMD EPYC).", "r²SCAN single point with electric field gradients (7 atoms, 972 k-points): 22 s on 4 vCPUs (AMD EPYC).", "r²SCAN single point (7 atoms, 490 k-points): 19 s on 4 vCPUs (AMD EPYC).", "Together these used 6.2 vCPU-minutes."]}}